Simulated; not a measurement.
{"formula": "C4H5AgN4O3", "space_group": "P2_1", "property": "orbital make-up of the electronic states", "method": {"name": "r²SCAN+rVV10, with Löwdin's projections of the states", "program": "our DFT code", "known_error": "In our tests on 61 crystals, our DFT code and VASP agreed within 0.05 eV on a centre and 1 point on a share nine times in ten, but another choice of orbitals often changes a share by 10 to 60% of itself, and typically moves a centre by 0.1 eV, or by 0.3 for an early metal's d and 0.7 for a metal's p."}, "notes": ["Our DFT code projects the states on free atoms' orbitals, made orthogonal by Löwdin's method, and our own script averages over energy, so counts and shares are approximate.", "A shell's centre is the mean energy of the middle 80% of its filled states, over all its element's atoms, and its marks are the means around their 10% and 90% points. Its count includes its share of the bonds, so a formally empty shell has one too.", "What a shell has below the lowest energy that is counted, as in the 2s bands of N, O and F, is left out, so its count can be short.", "Energies are from the valence-band top, and states are counted down to −12 eV. A shell may have gaps between its marks, so its centre is a mean and needn't be a level. Weight in a distant band can pull a mark far out, and the centre too.", "The shares of the highest filled and the lowest empty state are means over any states that are degenerate with them. Those within 0.3 eV can differ, since a flatter band nearby can outweigh that state.", "The rest of the states lies in shells that aren't named, such as most elements' outer s, or in no orbital, as between the atoms. Most metals' empty p shells aren't projected on, so their neighbours' counts and shares take in part of that weight.", "The remaining notes are on the crystal's structure and ground state.", "r²SCAN+rVV10 puts Cu's and Ag's filled d levels too high, so such a compound's gap is typically 0.6 to 1.1 eV too narrow, and can close."], "structure": {"cell": {"a": 3.482, "b": 15.389, "c": 12.691, "beta": 97.88}, "sites": [["Ag", "2a", 0.0377, 0.0009, 0], ["Ag", "2a", 0.4139, 0.8717, 0.4875], ["C", "2a", 0.2164, 0.0206, 0.7675], ["C", "2a", 0.2595, 0.5197, 0.777], ["C", "2a", 0.2855, 0.9912, 0.6694], ["C", "2a", 0.3321, 0.3818, 0.8459], ["C", "2a", 0.3806, 0.4906, 0.6846], ["C", "2a", 0.4151, 0.8887, 0.8402], ["C", "2a", 0.4896, 0.858, 0.7396], ["C", "2a", 0.4639, 0.3514, 0.7517], ["O", "2a", 0.0675, 0.7733, 0.9947], ["O", "2a", 0.0401, 0.2582, 0.4696], ["O", "2a", 0.1269, 0.6657, 0.4147], ["O", "2a", 0.1352, 0.1203, 0.4497], ["O", "2a", 0.1595, 0.154, 0.0811], ["O", "2a", 0.2092, 0.6492, 0.0717], ["N", "2a", 0.0393, 0.6927, 0.995], ["N", "2a", 0.0158, 0.1799, 0.5023], ["N", "2a", 0.23, 0.4636, 0.8574], ["N", "2a", 0.2756, 0.9673, 0.8528], ["N", "2a", 0.3718, 0.2779, 0.2703], ["N", "2a", 0.4317, 0.7685, 0.2567], ["N", "2a", 0.4134, 0.9104, 0.6539], ["N", "2a", 0.4774, 0.4072, 0.6702], ["H", "2a", 0.1088, 0.0853, 0.7789], ["H", "2a", 0.1796, 0.5866, 0.7878], ["H", "2a", 0.2323, 0.0331, 0.6003], ["H", "2a", 0.3232, 0.7464, 0.3224], ["H", "2a", 0.2782, 0.2595, 0.3396], ["H", "2a", 0.299, 0.2409, 0.2043], ["H", "2a", 0.3053, 0.3368, 0.9099], ["H", "2a", 0.3977, 0.5347, 0.6192], ["H", "2a", 0.3991, 0.73, 0.191], ["H", "2a", 0.4656, 0.8462, 0.9084]], "relaxed_in": "r²SCAN+rVV10", "starting_structure": "a measured one from the Crystallography Open Database"}, "values": {"filled_shells": {"Ag 4d": {"electrons_per_atom": 9.8, "centre_eV": -2.07, "lower_mark_eV": -3.8, "upper_mark_eV": -0.8}, "C 2p": {"electrons_per_atom": 2.4, "centre_eV": -5.73, "lower_mark_eV": -9.3, "upper_mark_eV": -1.2}, "O 2p": {"electrons_per_atom": 4.5, "centre_eV": -3.8, "lower_mark_eV": -8.9, "upper_mark_eV": -1.0}, "N 2p": {"electrons_per_atom": 3.2, "centre_eV": -5.84, "lower_mark_eV": -9.4, "upper_mark_eV": -1.2}, "H 1s": {"electrons_per_atom": 0.6, "centre_eV": -6.91, "lower_mark_eV": -9.7, "upper_mark_eV": -4.4}}, "shares_within_0.3_eV_of_the_valence_band_top_percent": {"Ag 4d": 31, "N 2p": 28, "C 2p": 23, "O 2p": 8, "H 1s": 1, "the rest": 9}, "shares_within_0.3_eV_of_the_conduction_band_bottom_percent": {"N 2p": 49, "C 2p": 43, "Ag 4d": 1, "O 2p": 1, "the rest": 6}, "shares_of_the_highest_filled_state_percent": {"Ag 4d": 46, "N 2p": 24, "C 2p": 7, "O 2p": 7, "H 1s": 2, "the rest": 15}, "shares_of_the_lowest_empty_state_percent": {"N 2p": 49, "C 2p": 40, "O 2p": 2, "Ag 4d": 1, "the rest": 8}}, "ground_state": {"method": "r²SCAN+rVV10", "program": "our DFT code", "energy_above_hull_meV_per_atom": 422, "magnetic_order": "none"}, "run_times": {"this_property": ["Our DFT code, r²SCAN+rVV10 single point with density of states (68 atoms, 63 k-points, 320-point k-mesh for the density of states): 6.7 min on 16 vCPUs (AMD EPYC)."]}}